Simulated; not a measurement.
{"material": "amorphous B₁O₁.₀₉N₀.₂₇ on GaN", "family": "amorphous insulators on GaN and silicon carbide", "design": {"channel": "GaN", "host": "B", "guest": null, "share": 0.2, "nitrogen": 0.2}, "what": "one periodic stack of amorphous B₁O₁.₀₉N₀.₂₇ and GaN(0001), with two interfaces", "formula": "Ga120B60H18N138O72", "method": "Quenched from the melt with the learned potential PET-MAD, and partly relaxed in r²SCAN with the channel's inner planes held. The barriers use this stack's line-up, HSE06 edges for the channel, and dielectric-dependent PBE0 edges for the vibrating glass. The channel is two mirrored halves, whose backs are capped with hydrogen and face each other across a gap.", "check_against_measurements": {"summary": "Barriers for holes were compared with 18 photoemission values from three groups, mostly of simple oxides on GaN. A change of insulator within one group's values was 0.63 eV off, against 1.03 eV for predicting no change, but among the metal oxides alone it was hardly better than predicting no change. Barriers for electrons failed the same check (1.6 eV off, no better than no change), and oxynitrides, the interface's own dipole and the other properties are unchecked.", "properties": {"barrier for holes": {"bar": "missed, with an error in a change of 0.63 eV, where 0.5 was allowed and predicting no change gives 1.03", "least_change_taken_as_resolved": "0.65 eV"}}, "failed": {"barrier for electrons": "an error in a change of 1.63 eV, against a bar of 0.50 and 1.60 for predicting no change"}}, "known_limit": "Against 12 measured cases on GaN and SiC, ten of this method's conduction edges were within about 0.8 eV, as often high as low. MgO's was about 3 eV too low, and that of an oxide of Al and Ti 1.5 eV too high. So a change in the barrier for electrons between insulators was no better than predicting none.", "caveats": ["By our own rule, a cell is partly crystallised if its cations' strongest Bragg peak is over half a perfect crystal's. Glassy ones have 0.15 to 0.4 of it, and some lie between.", "The hybrid's gaps of these glasses can miss those of real films by about 2 eV either way. Silica's is 9.9 eV against a measured 8.9 (Afanas'ev and Stesmans, 2000), and MgO's barriers on GaN are 2.3 eV for holes and 0.1 for electrons, against a measured 1.2 and 2.8 (Supardan and colleagues, 2019)."], "quench_ps": 13.8, "partly_crystallised": false, "strongest_bragg_peak_of_the_cations": 0.144, "barriers_ev": {"electrons": 3.852, "holes": 1.363}, "r2scan_gap_at_one_k_point_ev": 1.496, "largest_force_left_ev_angstrom": 0.178, "structure_from_learned_potential": {"lattice_angstrom": [[9.567, 5.524, 0.0], [-9.567, 5.524, 0.0], [0.0, 0.0, 47.877]], "sites_fractional": [["Ga", 0.0032, 0.5026, 0.5862], ["Ga", 0.171, 0.8369, 0.5871], ["Ga", 0.0007, 0.9925, 0.5883], ["Ga", 0.1719, 0.3362, 0.5861], ["Ga", 0.3419, 0.6731, 0.5866], ["Ga", 0.33, 0.1685, 0.5853], ["Ga", 0.5006, 0.5095, 0.5867], ["Ga", 0.6657, 0.8387, 0.5789], ["Ga", 0.4847, 0.9977, 0.5806], ["Ga", 0.6641, 0.3292, 0.5835], ["Ga", 0.8325, 0.6616, 0.5856], ["Ga", 0.8319, 0.1709, 0.5899], ["N", 0.172, 0.6689, 0.5737], ["N", 0.3233, 0.0054, 0.5695], ["N", 0.1616, 0.1646, 0.5733], ["N", 0.3378, 0.5061, 0.5719], ["N", 0.5022, 0.8388, 0.5691], ["N", 0.5018, 0.3416, 0.5746], ["N", 0.6676, 0.6708, 0.5723], ["N", 0.8371, 0.0059, 0.575], ["N", 0.6632, 0.1631, 0.5724], ["N", 0.8316, 0.4946, 0.5722], ["N", 0.9952, 0.8273, 0.572], ["N", 0.0005, 0.3326, 0.5742], ["Ga", 0.1677, 0.6676, 0.5325], ["Ga", 0.3304, 0.0, 0.5302], ["Ga", 0.1656, 0.166, 0.5323], ["Ga", 0.3339, 0.5012, 0.5316], ["Ga", 0.4987, 0.8329, 0.5295], ["Ga", 0.4997, 0.3344, 0.5319], ["Ga", 0.667, 0.6657, 0.5311], ["Ga", 0.8366, 0.0033, 0.5321], ["Ga", 0.6675, 0.1662, 0.5314], ["Ga", 0.8341, 0.4999, 0.5314], ["Ga", 0.9998, 0.8329, 0.532], ["Ga", 0.0003, 0.3334, 0.5328], ["N", 0.0, 0.5, 0.5184], ["N", 0.1667, 0.8333, 0.5184], ["N", 0.0, 0.0, 0.5184], ["N", 0.1667, 0.3333, 0.5184], ["N", 0.3333, 0.6667, 0.5184], ["N", 0.3333, 0.1667, 0.5184], ["N", 0.5, 0.5, 0.5184], ["N", 0.6667, 0.8333, 0.5184], ["N", 0.5, 0.0, 0.5184], ["N", 0.6667, 0.3333, 0.5184], ["N", 0.8333, 0.6667, 0.5184], ["N", 0.8333, 0.1667, 0.5184], ["Ga", 0.0, 0.5, 0.4775], ["Ga", 0.1667, 0.8333, 0.4775], ["Ga", 0.0, 0.0, 0.4775], ["Ga", 0.1667, 0.3333, 0.4775], ["Ga", 0.3333, 0.6667, 0.4775], ["Ga", 0.3333, 0.1667, 0.4775], ["Ga", 0.5, 0.5, 0.4775], ["Ga", 0.6667, 0.8333, 0.4775], ["Ga", 0.5, 0.0, 0.4775], ["Ga", 0.6667, 0.3333, 0.4775], ["Ga", 0.8333, 0.6667, 0.4775], ["Ga", 0.8333, 0.1667, 0.4775], ["N", 0.1667, 0.6667, 0.4642], ["N", 0.3333, 1.0, 0.4642], ["N", 0.1667, 0.1667, 0.4642], ["N", 0.3333, 0.5, 0.4642], ["N", 0.5, 0.8333, 0.4642], ["N", 0.5, 0.3333, 0.4642], ["N", 0.6667, 0.6667, 0.4642], ["N", 0.8333, 1.0, 0.4642], ["N", 0.6667, 0.1667, 0.4642], ["N", 0.8333, 0.5, 0.4642], ["N", 0.0, 0.8333, 0.4642], ["N", 1.0, 0.3333, 0.4642], ["Ga", 0.1667, 0.6667, 0.4233], ["Ga", 0.3333, 1.0, 0.4233], ["Ga", 0.1667, 0.1667, 0.4233], ["Ga", 0.3333, 0.5, 0.4233], ["Ga", 0.5, 0.8333, 0.4233], ["Ga", 0.5, 0.3333, 0.4233], ["Ga", 0.6667, 0.6667, 0.4233], ["Ga", 0.8333, 1.0, 0.4233], ["Ga", 0.6667, 0.1667, 0.4233], ["Ga", 0.8333, 0.5, 0.4233], ["Ga", 0.0, 0.8333, 0.4233], ["Ga", 1.0, 0.3333, 0.4233], ["N", 0.0, 0.5, 0.4099], ["N", 0.1667, 0.8333, 0.4099], ["N", 0.0, 0.0, 0.4099], ["N", 0.1667, 0.3333, 0.4099], ["N", 0.3333, 0.6667, 0.4099], ["N", 0.3333, 0.1667, 0.4099], ["N", 0.5, 0.5, 0.4099], ["N", 0.6667, 0.8333, 0.4099], ["N", 0.5, 0.0, 0.4099], ["N", 0.6667, 0.3333, 0.4099], ["N", 0.8333, 0.6667, 0.4099], ["N", 0.8333, 0.1667, 0.4099], ["Ga", 0.0, 0.5, 0.3691], ["Ga", 0.1667, 0.8333, 0.3691], ["Ga", 0.0, 0.0, 0.3691], ["Ga", 0.1667, 0.3333, 0.3691], ["Ga", 0.3333, 0.6667, 0.3691], ["Ga", 0.3333, 0.1667, 0.3691], ["Ga", 0.5, 0.5, 0.3691], ["Ga", 0.6667, 0.8333, 0.3691], ["Ga", 0.5, 0.0, 0.3691], ["Ga", 0.6667, 0.3333, 0.3691], ["Ga", 0.8333, 0.6667, 0.3691], ["Ga", 0.8333, 0.1667, 0.3691], ["N", 0.1667, 0.6667, 0.3557], ["N", 0.3333, 1.0, 0.3557], ["N", 0.1667, 0.1667, 0.3557], ["N", 0.3333, 0.5, 0.3557], ["N", 0.5, 0.8333, 0.3557], ["N", 0.5, 0.3333, 0.3557], ["N", 0.6667, 0.6667, 0.3557], ["N", 0.8333, 1.0, 0.3557], ["N", 0.6667, 0.1667, 0.3557], ["N", 0.8333, 0.5, 0.3557], ["N", 0.0, 0.8333, 0.3557], ["N", 1.0, 0.3333, 0.3557], ["H", 0.3333, 1.0, 0.3344], ["H", 0.1667, 0.1667, 0.3344], ["H", 0.3333, 0.5, 0.3344], ["H", 0.5, 0.8333, 0.3344], ["H", 0.6667, 0.6667, 0.3344], ["H", 0.6667, 0.1667, 0.3344], ["H", 0.8333, 0.5, 0.3344], ["H", 0.0, 0.8333, 0.3344], ["H", 1.0, 0.3333, 0.3344], ["Ga", 0.0026, 0.5074, 0.0008], ["Ga", 0.1682, 0.8331, 0.9965], ["Ga", 0.0009, 0.9968, 0.9987], ["Ga", 0.175, 0.3498, 0.0008], ["Ga", 0.3349, 0.6756, 0.9982], ["Ga", 0.3352, 0.1661, 0.0051], ["Ga", 0.4991, 0.4934, 0.9979], ["Ga", 0.6666, 0.8341, 0.0007], ["Ga", 0.5027, 0.998, 0.9999], ["Ga", 0.6663, 0.3259, 0.998], ["Ga", 0.8375, 0.662, 0.0053], ["Ga", 0.8328, 0.1652, 0.0077], ["N", 0.1682, 0.6713, 0.0136], ["N", 0.3326, 0.9981, 0.0131], ["N", 0.1675, 0.1722, 0.0108], ["N", 0.3455, 0.5106, 0.0135], ["N", 0.5042, 0.8348, 0.0149], ["N", 0.5033, 0.3313, 0.0135], ["N", 0.6675, 0.6631, 0.0112], ["N", 0.8386, 0.0003, 0.0139], ["N", 0.6671, 0.1654, 0.015], ["N", 0.8261, 0.4914, 0.0149], ["N", 0.0012, 0.8318, 0.0138], ["N", 0.9989, 0.3353, 0.0138], ["Ga", 0.168, 0.6683, 0.0538], ["Ga", 0.3329, 0.9976, 0.0543], ["Ga", 0.1657, 0.1674, 0.0542], ["Ga", 0.3364, 0.5034, 0.0539], ["Ga", 0.4997, 0.8331, 0.0545], ["Ga", 0.5022, 0.3347, 0.0545], ["Ga", 0.6654, 0.6657, 0.054], ["Ga", 0.8337, 0.9982, 0.0551], ["Ga", 0.6647, 0.1665, 0.0553], ["Ga", 0.8321, 0.4975, 0.0551], ["Ga", 0.0019, 0.8336, 0.0545], ["Ga", 0.001, 0.3353, 0.0552], ["N", 0.0, 0.5, 0.0676], ["N", 0.1667, 0.8333, 0.0676], ["N", 0.0, 0.0, 0.0676], ["N", 0.1667, 0.3333, 0.0676], ["N", 0.3333, 0.6667, 0.0676], ["N", 0.3333, 0.1667, 0.0676], ["N", 0.5, 0.5, 0.0676], ["N", 0.6667, 0.8333, 0.0676], ["N", 0.5, 0.0, 0.0676], ["N", 0.6667, 0.3333, 0.0676], ["N", 0.8333, 0.6667, 0.0676], ["N", 0.8333, 0.1667, 0.0676], ["Ga", 0.0, 0.5, 0.1085], ["Ga", 0.1667, 0.8333, 0.1085], ["Ga", 0.0, 0.0, 0.1085], ["Ga", 0.1667, 0.3333, 0.1085], ["Ga", 0.3333, 0.6667, 0.1085], ["Ga", 0.3333, 0.1667, 0.1085], ["Ga", 0.5, 0.5, 0.1085], ["Ga", 0.6667, 0.8333, 0.1085], ["Ga", 0.5, 0.0, 0.1085], ["Ga", 0.6667, 0.3333, 0.1085], ["Ga", 0.8333, 0.6667, 0.1085], ["Ga", 0.8333, 0.1667, 0.1085], ["N", 0.1667, 0.6667, 0.1219], ["N", 0.3333, 1.0, 0.1219], ["N", 0.1667, 0.1667, 0.1219], ["N", 0.3333, 0.5, 0.1219], ["N", 0.5, 0.8333, 0.1219], ["N", 0.5, 0.3333, 0.1219], ["N", 0.6667, 0.6667, 0.1219], ["N", 0.8333, 1.0, 0.1219], ["N", 0.6667, 0.1667, 0.1219], ["N", 0.8333, 0.5, 0.1219], ["N", 0.0, 0.8333, 0.1219], ["N", 1.0, 0.3333, 0.1219], ["Ga", 0.1667, 0.6667, 0.1627], ["Ga", 0.3333, 1.0, 0.1627], ["Ga", 0.1667, 0.1667, 0.1627], ["Ga", 0.3333, 0.5, 0.1627], ["Ga", 0.5, 0.8333, 0.1627], ["Ga", 0.5, 0.3333, 0.1627], ["Ga", 0.6667, 0.6667, 0.1627], ["Ga", 0.8333, 1.0, 0.1627], ["Ga", 0.6667, 0.1667, 0.1627], ["Ga", 0.8333, 0.5, 0.1627], ["Ga", 0.0, 0.8333, 0.1627], ["Ga", 1.0, 0.3333, 0.1627], ["N", 0.0, 0.5, 0.1761], ["N", 0.1667, 0.8333, 0.1761], ["N", 0.0, 0.0, 0.1761], ["N", 0.1667, 0.3333, 0.1761], ["N", 0.3333, 0.6667, 0.1761], ["N", 0.3333, 0.1667, 0.1761], ["N", 0.5, 0.5, 0.1761], ["N", 0.6667, 0.8333, 0.1761], ["N", 0.5, 0.0, 0.1761], ["N", 0.6667, 0.3333, 0.1761], ["N", 0.8333, 0.6667, 0.1761], ["N", 0.8333, 0.1667, 0.1761], ["Ga", 0.0, 0.5, 0.217], ["Ga", 0.1667, 0.8333, 0.217], ["Ga", 0.0, 0.0, 0.217], ["Ga", 0.1667, 0.3333, 0.217], ["Ga", 0.3333, 0.6667, 0.217], ["Ga", 0.3333, 0.1667, 0.217], ["Ga", 0.5, 0.5, 0.217], ["Ga", 0.6667, 0.8333, 0.217], ["Ga", 0.5, 0.0, 0.217], ["Ga", 0.6667, 0.3333, 0.217], ["Ga", 0.8333, 0.6667, 0.217], ["Ga", 0.8333, 0.1667, 0.217], ["N", 0.1667, 0.6667, 0.2304], ["N", 0.3333, 1.0, 0.2304], ["N", 0.1667, 0.1667, 0.2304], ["N", 0.3333, 0.5, 0.2304], ["N", 0.5, 0.8333, 0.2304], ["N", 0.5, 0.3333, 0.2304], ["N", 0.6667, 0.6667, 0.2304], ["N", 0.8333, 1.0, 0.2304], ["N", 0.6667, 0.1667, 0.2304], ["N", 0.8333, 0.5, 0.2304], ["N", 0.0, 0.8333, 0.2304], ["N", 1.0, 0.3333, 0.2304], ["H", 0.3333, 1.0, 0.2517], ["H", 0.1667, 0.1667, 0.2517], ["H", 0.3333, 0.5, 0.2517], ["H", 0.5, 0.8333, 0.2517], ["H", 0.6667, 0.6667, 0.2517], ["H", 0.6667, 0.1667, 0.2517], ["H", 0.8333, 0.5, 0.2517], ["H", 0.0, 0.8333, 0.2517], ["H", 1.0, 0.3333, 0.2517], ["O", 0.0304, 0.131, 0.8574], ["B", 0.0458, 0.7458, 0.6775], ["B", 0.8299, 0.7315, 0.9197], ["B", 0.6583, 0.8897, 0.7101], ["O", 0.9516, 0.9569, 0.7812], ["O", 0.324, 0.2133, 0.7637], ["O", 0.7314, 0.1541, 0.9298], ["O", 0.9962, 0.9556, 0.6258], ["B", 0.6354, 0.48, 0.7996], ["B", 0.4578, 0.2621, 0.7728], ["O", 0.6501, 0.4361, 0.8261], ["B", 0.3426, 0.1747, 0.9037], ["O", 0.1098, 0.8157, 0.6229], ["B", 0.5217, 0.6928, 0.637], ["O", 0.2638, 0.632, 0.9001], ["B", 0.3643, 0.4853, 0.8482], ["O", 0.9231, 0.786, 0.7192], ["O", 0.9774, 0.6185, 0.6647], ["O", 0.9033, 0.2436, 0.7484], ["O", 0.2652, 0.3453, 0.7928], ["O", 0.716, 0.6173, 0.7931], ["B", 0.1757, 0.3611, 0.6424], ["B", 0.7964, 0.0916, 0.9173], ["B", 0.9494, 0.3466, 0.8188], ["O", 0.0463, 0.3188, 0.8057], ["B", 0.9574, 0.5161, 0.9429], ["O", 0.9102, 0.3132, 0.6727], ["N", 0.7301, 0.8116, 0.704], ["O", 0.9012, 0.4118, 0.7155], ["B", 0.9643, 0.3713, 0.7341], ["B", 0.7233, 0.8587, 0.9409], ["B", 0.1984, 0.8032, 0.7612], ["O", 0.1471, 0.8838, 0.9612], ["B", 0.2234, 0.4918, 0.7221], ["B", 0.8543, 0.8576, 0.7202], ["O", 0.5985, 0.8132, 0.7793], ["B", 0.5963, 0.2257, 0.7121], ["O", 0.7226, 0.8055, 0.8189], ["B", 0.1383, 0.1393, 0.8704], ["B", 0.7093, 0.4006, 0.9379], ["B", 0.043, 0.578, 0.6457], ["O", 0.596, 0.4439, 0.8745], ["O", 0.0988, 0.8348, 0.7525], ["B", 0.0551, 0.6026, 0.8372], ["O", 0.3635, 0.2724, 0.9237], ["N", 0.5671, 0.9735, 0.644], ["O", 0.7339, 0.7417, 0.9363], ["B", 0.6866, 0.6083, 0.6388], ["O", 0.6649, 0.8717, 0.9642], ["B", 0.2532, 0.8478, 0.853], ["B", 0.0434, 0.2782, 0.7519], ["B", 0.8316, 0.3312, 0.6922], ["N", 0.2294, 0.4299, 0.6695], ["B", 0.2361, 0.9181, 0.8071], ["B", 0.1951, 0.7002, 0.7159], ["N", 0.1147, 0.7597, 0.7049], ["B", 0.4527, 0.8662, 0.6276], ["O", 0.4488, 0.4209, 0.9624], ["N", 0.4075, 0.879, 0.9201], ["O", 0.6912, 0.275, 0.6904], ["O", 0.7795, 0.6422, 0.8971], ["B", 0.9118, 0.1242, 0.8705], ["O", 0.2423, 0.7363, 0.7436], ["N", 0.2271, 0.5998, 0.7036], ["B", 0.9085, 0.259, 0.6465], ["O", 0.4681, 0.4706, 0.8369], ["O", 0.2592, 0.3793, 0.6206], ["O", 0.5795, 0.8656, 0.7328], ["O", 0.3401, 0.2962, 0.6815], ["O", 0.7925, 0.0625, 0.8554], ["O", 0.3081, 0.4348, 0.7166], ["O", 0.2486, 0.8344, 0.7878], ["N", 0.9856, 0.4806, 0.8273], ["O", 0.9659, 0.5749, 0.9683], ["B", 0.6852, 0.7398, 0.6778], ["O", 0.4991, 0.1658, 0.7751], ["B", 0.2581, 0.5174, 0.8885], ["O", 0.8419, 0.4682, 0.9267], ["O", 0.5716, 0.1888, 0.6267], ["O", 0.0462, 0.8596, 0.6662], ["O", 0.7149, 0.6431, 0.6665], ["O", 0.9041, 0.9816, 0.7348], ["B", 0.7857, 0.7353, 0.8085], ["O", 0.0342, 0.2773, 0.6368], ["O", 0.4154, 0.1031, 0.9062], ["O", 0.125, 0.7237, 0.8488], ["B", 0.5748, 0.4523, 0.8468], ["N", 0.5251, 0.0267, 0.9615], ["O", 0.7631, 0.9554, 0.9196], ["O", 0.5444, 0.3974, 0.7798], ["N", 0.6685, 0.2923, 0.9595], ["N", 0.1108, 0.4226, 0.7415], ["O", 0.8184, 0.233, 0.8221], ["B", 0.112, 0.4223, 0.9473], ["O", 0.7706, 0.594, 0.6213], ["B", 0.6145, 0.9136, 0.6647], ["O", 0.6798, 0.9943, 0.812], ["O", 0.1776, 0.4651, 0.972], ["B", 0.6644, 0.8694, 0.804], ["B", 0.297, 0.387, 0.6896], ["B", 0.0142, 0.9095, 0.7992], ["B", 0.664, 0.5115, 0.8984], ["B", 0.7664, 0.0972, 0.8295], ["O", 0.6144, 0.1557, 0.7335], ["O", 0.2463, 0.455, 0.8334], ["B", 0.4165, 0.2339, 0.6868], ["N", 0.0919, 0.1854, 0.7586], ["O", 0.3422, 0.164, 0.6231], ["N", 0.7909, 0.1838, 0.6287], ["N", 0.241, 0.1436, 0.8829], ["O", 0.976, 0.5013, 0.6234], ["B", 0.2096, 0.5482, 0.6752], ["O", 0.144, 0.3862, 0.89], ["B", 0.4411, 0.1646, 0.6385], ["O", 0.0597, 0.4928, 0.9332], ["N", 0.6, 0.7767, 0.6605], ["N", 0.6149, 0.4372, 0.9253], ["B", 0.4308, 0.8908, 0.9499], ["O", 0.3776, 0.9079, 0.6124], ["B", 0.1853, 0.3743, 0.8103], ["B", 0.5689, 0.8869, 0.7602], ["B", 0.0487, 0.2881, 0.9081], ["O", 0.3747, 0.5351, 0.8746], ["N", 0.4349, 0.7289, 0.6223], ["O", 0.1756, 0.6022, 0.6527], ["O", 0.4841, 0.247, 0.7117], ["O", 0.3483, 0.7774, 0.9665], ["B", 0.0328, 0.8823, 0.9501], ["B", 0.6373, 0.1528, 0.9499], ["O", 0.5301, 0.9794, 0.7685], ["O", 0.0829, 0.2962, 0.9362], ["B", 0.9858, 0.0388, 0.758], ["O", 0.4338, 0.155, 0.667], ["B", 0.6438, 0.1199, 0.6351], ["O", 0.3062, 0.9411, 0.8319], ["B", 0.3235, 0.7722, 0.8999], ["B", 0.0487, 0.7995, 0.7257], ["B", 0.3893, 0.972, 0.9011], ["O", 0.9689, 0.8003, 0.9263], ["B", 0.0506, 0.8791, 0.6371], ["O", 0.9753, 0.9562, 0.9616], ["B", 0.2294, 0.2495, 0.7718], ["B", 0.5477, 0.1011, 0.7583], ["N", 0.9191, 0.1743, 0.8982], ["O", 0.9272, 0.7904, 0.8135], ["B", 0.4749, 0.3771, 0.9378], ["N", 0.3181, 0.8672, 0.8791], ["O", 0.1549, 0.9784, 0.8035], ["O", 0.5547, 0.5892, 0.6276], ["O", 0.6593, 0.9785, 0.6899]]}, "structure_after_r2scan": {"lattice_angstrom": [[9.567, 5.524, 0.0], [-9.567, 5.524, 0.0], [0.0, 0.0, 47.877]], "sites_fractional": [["Ga", 0.0036, 0.5006, 0.5858], ["Ga", 0.1708, 0.8346, 0.5874], ["Ga", 0.9997, 0.9887, 0.5889], ["Ga", 0.1716, 0.333, 0.5856], ["Ga", 0.3434, 0.6727, 0.5872], ["Ga", 0.3301, 0.1665, 0.5857], ["Ga", 0.4979, 0.5048, 0.5875], ["Ga", 0.6644, 0.8358, 0.5795], ["Ga", 0.4856, 0.9967, 0.5811], ["Ga", 0.665, 0.328, 0.5852], ["Ga", 0.8301, 0.6558, 0.5858], ["Ga", 0.8337, 0.1703, 0.589], ["N", 0.1732, 0.668, 0.5738], ["N", 0.3236, 0.003, 0.5697], ["N", 0.1611, 0.1604, 0.5733], ["N", 0.3374, 0.5052, 0.5719], ["N", 0.5019, 0.8376, 0.5692], ["N", 0.5018, 0.3389, 0.5746], ["N", 0.6659, 0.6677, 0.5726], ["N", 0.837, 0.0028, 0.575], ["N", 0.6635, 0.1624, 0.5723], ["N", 0.8318, 0.4917, 0.5718], ["N", 0.9938, 0.8236, 0.5724], ["N", 0.0021, 0.3315, 0.5735], ["Ga", 0.1681, 0.6676, 0.5328], ["Ga", 0.3304, 0.9998, 0.5305], ["Ga", 0.1655, 0.1651, 0.5325], ["Ga", 0.3341, 0.5014, 0.5318], ["Ga", 0.4988, 0.8329, 0.5298], ["Ga", 0.5001, 0.3342, 0.5324], ["Ga", 0.6667, 0.6654, 0.5315], ["Ga", 0.8365, 0.0027, 0.5324], ["Ga", 0.6673, 0.1664, 0.5316], ["Ga", 0.8336, 0.4991, 0.5315], ["Ga", 0.9995, 0.8324, 0.5324], ["Ga", 0.0005, 0.3333, 0.5326], ["N", 0.0, 0.5, 0.5184], ["N", 0.1667, 0.8333, 0.5184], ["N", 0.0, 0.0, 0.5184], ["N", 0.1667, 0.3333, 0.5184], ["N", 0.3333, 0.6667, 0.5184], ["N", 0.3333, 0.1667, 0.5184], ["N", 0.5, 0.5, 0.5184], ["N", 0.6667, 0.8333, 0.5184], ["N", 0.5, 0.0, 0.5184], ["N", 0.6667, 0.3333, 0.5184], ["N", 0.8333, 0.6667, 0.5184], ["N", 0.8333, 0.1667, 0.5184], ["Ga", 0.0, 0.5, 0.4775], ["Ga", 0.1667, 0.8333, 0.4775], ["Ga", 0.0, 0.0, 0.4775], ["Ga", 0.1667, 0.3333, 0.4775], ["Ga", 0.3333, 0.6667, 0.4775], ["Ga", 0.3333, 0.1667, 0.4775], ["Ga", 0.5, 0.5, 0.4775], ["Ga", 0.6667, 0.8333, 0.4775], ["Ga", 0.5, 0.0, 0.4775], ["Ga", 0.6667, 0.3333, 0.4775], ["Ga", 0.8333, 0.6667, 0.4775], ["Ga", 0.8333, 0.1667, 0.4775], ["N", 0.1667, 0.6667, 0.4642], ["N", 0.3333, 1.0, 0.4642], ["N", 0.1667, 0.1667, 0.4642], ["N", 0.3333, 0.5, 0.4642], ["N", 0.5, 0.8333, 0.4642], ["N", 0.5, 0.3333, 0.4642], ["N", 0.6667, 0.6667, 0.4642], ["N", 0.8333, 1.0, 0.4642], ["N", 0.6667, 0.1667, 0.4642], ["N", 0.8333, 0.5, 0.4642], ["N", 0.0, 0.8333, 0.4642], ["N", 1.0, 0.3333, 0.4642], ["Ga", 0.1667, 0.6667, 0.4233], ["Ga", 0.3333, 1.0, 0.4233], ["Ga", 0.1667, 0.1667, 0.4233], ["Ga", 0.3333, 0.5, 0.4233], ["Ga", 0.5, 0.8333, 0.4233], ["Ga", 0.5, 0.3333, 0.4233], ["Ga", 0.6667, 0.6667, 0.4233], ["Ga", 0.8333, 1.0, 0.4233], ["Ga", 0.6667, 0.1667, 0.4233], ["Ga", 0.8333, 0.5, 0.4233], ["Ga", 0.0, 0.8333, 0.4233], ["Ga", 1.0, 0.3333, 0.4233], ["N", 0.0, 0.5, 0.4099], ["N", 0.1667, 0.8333, 0.4099], ["N", 0.0, 0.0, 0.4099], ["N", 0.1667, 0.3333, 0.4099], ["N", 0.3333, 0.6667, 0.4099], ["N", 0.3333, 0.1667, 0.4099], ["N", 0.5, 0.5, 0.4099], ["N", 0.6667, 0.8333, 0.4099], ["N", 0.5, 0.0, 0.4099], ["N", 0.6667, 0.3333, 0.4099], ["N", 0.8333, 0.6667, 0.4099], ["N", 0.8333, 0.1667, 0.4099], ["Ga", 0.0, 0.5, 0.3691], ["Ga", 0.1667, 0.8333, 0.3691], ["Ga", 0.0, 0.0, 0.3691], ["Ga", 0.1667, 0.3333, 0.3691], ["Ga", 0.3333, 0.6667, 0.3691], ["Ga", 0.3333, 0.1667, 0.3691], ["Ga", 0.5, 0.5, 0.3691], ["Ga", 0.6667, 0.8333, 0.3691], ["Ga", 0.5, 0.0, 0.3691], ["Ga", 0.6667, 0.3333, 0.3691], ["Ga", 0.8333, 0.6667, 0.3691], ["Ga", 0.8333, 0.1667, 0.3691], ["N", 0.1667, 0.6667, 0.3557], ["N", 0.3333, 1.0, 0.3557], ["N", 0.1667, 0.1667, 0.3557], ["N", 0.3333, 0.5, 0.3557], ["N", 0.5, 0.8333, 0.3557], ["N", 0.5, 0.3333, 0.3557], ["N", 0.6667, 0.6667, 0.3557], ["N", 0.8333, 1.0, 0.3557], ["N", 0.6667, 0.1667, 0.3557], ["N", 0.8333, 0.5, 0.3557], ["N", 0.0, 0.8333, 0.3557], ["N", 1.0, 0.3333, 0.3557], ["H", 0.3333, 1.0, 0.3344], ["H", 0.1667, 0.1667, 0.3344], ["H", 0.3333, 0.5, 0.3344], ["H", 0.5, 0.8333, 0.3344], ["H", 0.6667, 0.6667, 0.3344], ["H", 0.6667, 0.1667, 0.3344], ["H", 0.8333, 0.5, 0.3344], ["H", 0.0, 0.8333, 0.3344], ["H", 1.0, 0.3333, 0.3344], ["Ga", 0.9938, 0.5113, 0.0031], ["Ga", 0.1745, 0.8371, 0.9943], ["Ga", 0.0008, 0.9978, 0.999], ["Ga", 0.1761, 0.3559, 0.999], ["Ga", 0.3264, 0.6723, 0.9977], ["Ga", 0.3342, 0.1699, 0.0033], ["Ga", 0.4962, 0.4906, 0.9984], ["Ga", 0.6658, 0.835, 0.0001], ["Ga", 0.4982, 0.9976, 0.0001], ["Ga", 0.6631, 0.3252, 0.9999], ["Ga", 0.8427, 0.662, 0.0014], ["Ga", 0.8318, 0.1642, 0.0068], ["N", 0.1631, 0.6705, 0.0139], ["N", 0.3307, 0.002, 0.0133], ["N", 0.1667, 0.1764, 0.0106], ["N", 0.3442, 0.5106, 0.0137], ["N", 0.5011, 0.8325, 0.0144], ["N", 0.5015, 0.3313, 0.0146], ["N", 0.6692, 0.6632, 0.0097], ["N", 0.8377, 0.0004, 0.0142], ["N", 0.6665, 0.1637, 0.0151], ["N", 0.821, 0.49, 0.0164], ["N", 0.0026, 0.8335, 0.0133], ["N", 0.9984, 0.3381, 0.0122], ["Ga", 0.1681, 0.6694, 0.0539], ["Ga", 0.3319, 0.9984, 0.0538], ["Ga", 0.166, 0.168, 0.0535], ["Ga", 0.3361, 0.5033, 0.0538], ["Ga", 0.4994, 0.8327, 0.054], ["Ga", 0.501, 0.3339, 0.0548], ["Ga", 0.6667, 0.6655, 0.0529], ["Ga", 0.8337, 0.9982, 0.0549], ["Ga", 0.6648, 0.1662, 0.0552], ["Ga", 0.8312, 0.4985, 0.0557], ["Ga", 0.0017, 0.8332, 0.0535], ["Ga", 0.0012, 0.3353, 0.0546], ["N", 0.0, 0.5, 0.0676], ["N", 0.1667, 0.8333, 0.0676], ["N", 0.0, 0.0, 0.0676], ["N", 0.1667, 0.3333, 0.0676], ["N", 0.3333, 0.6667, 0.0676], ["N", 0.3333, 0.1667, 0.0676], ["N", 0.5, 0.5, 0.0676], ["N", 0.6667, 0.8333, 0.0676], ["N", 0.5, 0.0, 0.0676], ["N", 0.6667, 0.3333, 0.0676], ["N", 0.8333, 0.6667, 0.0676], ["N", 0.8333, 0.1667, 0.0676], ["Ga", 0.0, 0.5, 0.1085], ["Ga", 0.1667, 0.8333, 0.1085], ["Ga", 0.0, 0.0, 0.1085], ["Ga", 0.1667, 0.3333, 0.1085], ["Ga", 0.3333, 0.6667, 0.1085], ["Ga", 0.3333, 0.1667, 0.1085], ["Ga", 0.5, 0.5, 0.1085], ["Ga", 0.6667, 0.8333, 0.1085], ["Ga", 0.5, 0.0, 0.1085], ["Ga", 0.6667, 0.3333, 0.1085], ["Ga", 0.8333, 0.6667, 0.1085], ["Ga", 0.8333, 0.1667, 0.1085], ["N", 0.1667, 0.6667, 0.1219], ["N", 0.3333, 1.0, 0.1219], ["N", 0.1667, 0.1667, 0.1219], ["N", 0.3333, 0.5, 0.1219], ["N", 0.5, 0.8333, 0.1219], ["N", 0.5, 0.3333, 0.1219], ["N", 0.6667, 0.6667, 0.1219], ["N", 0.8333, 1.0, 0.1219], ["N", 0.6667, 0.1667, 0.1219], ["N", 0.8333, 0.5, 0.1219], ["N", 0.0, 0.8333, 0.1219], ["N", 1.0, 0.3333, 0.1219], ["Ga", 0.1667, 0.6667, 0.1627], ["Ga", 0.3333, 1.0, 0.1627], ["Ga", 0.1667, 0.1667, 0.1627], ["Ga", 0.3333, 0.5, 0.1627], ["Ga", 0.5, 0.8333, 0.1627], ["Ga", 0.5, 0.3333, 0.1627], ["Ga", 0.6667, 0.6667, 0.1627], ["Ga", 0.8333, 1.0, 0.1627], ["Ga", 0.6667, 0.1667, 0.1627], ["Ga", 0.8333, 0.5, 0.1627], ["Ga", 0.0, 0.8333, 0.1627], ["Ga", 1.0, 0.3333, 0.1627], ["N", 0.0, 0.5, 0.1761], ["N", 0.1667, 0.8333, 0.1761], ["N", 0.0, 0.0, 0.1761], ["N", 0.1667, 0.3333, 0.1761], ["N", 0.3333, 0.6667, 0.1761], ["N", 0.3333, 0.1667, 0.1761], ["N", 0.5, 0.5, 0.1761], ["N", 0.6667, 0.8333, 0.1761], ["N", 0.5, 0.0, 0.1761], ["N", 0.6667, 0.3333, 0.1761], ["N", 0.8333, 0.6667, 0.1761], ["N", 0.8333, 0.1667, 0.1761], ["Ga", 0.0, 0.5, 0.217], ["Ga", 0.1667, 0.8333, 0.217], ["Ga", 0.0, 0.0, 0.217], ["Ga", 0.1667, 0.3333, 0.217], ["Ga", 0.3333, 0.6667, 0.217], ["Ga", 0.3333, 0.1667, 0.217], ["Ga", 0.5, 0.5, 0.217], ["Ga", 0.6667, 0.8333, 0.217], ["Ga", 0.5, 0.0, 0.217], ["Ga", 0.6667, 0.3333, 0.217], ["Ga", 0.8333, 0.6667, 0.217], ["Ga", 0.8333, 0.1667, 0.217], ["N", 0.1667, 0.6667, 0.2304], ["N", 0.3333, 1.0, 0.2304], ["N", 0.1667, 0.1667, 0.2304], ["N", 0.3333, 0.5, 0.2304], ["N", 0.5, 0.8333, 0.2304], ["N", 0.5, 0.3333, 0.2304], ["N", 0.6667, 0.6667, 0.2304], ["N", 0.8333, 1.0, 0.2304], ["N", 0.6667, 0.1667, 0.2304], ["N", 0.8333, 0.5, 0.2304], ["N", 0.0, 0.8333, 0.2304], ["N", 1.0, 0.3333, 0.2304], ["H", 0.3333, 1.0, 0.2517], ["H", 0.1667, 0.1667, 0.2517], ["H", 0.3333, 0.5, 0.2517], ["H", 0.5, 0.8333, 0.2517], ["H", 0.6667, 0.6667, 0.2517], ["H", 0.6667, 0.1667, 0.2517], ["H", 0.8333, 0.5, 0.2517], ["H", 0.0, 0.8333, 0.2517], ["H", 1.0, 0.3333, 0.2517], ["O", 0.0067, 0.1305, 0.8584], ["B", 0.0537, 0.7406, 0.6777], ["B", 0.8215, 0.7408, 0.921], ["B", 0.7251, 0.9292, 0.7061], ["O", 0.9988, 0.9568, 0.7757], ["O", 0.3468, 0.2109, 0.7666], ["O", 0.7177, 0.1642, 0.9295], ["O", 0.9926, 0.9477, 0.6264], ["B", 0.6494, 0.4589, 0.8101], ["B", 0.4684, 0.2455, 0.7801], ["O", 0.6433, 0.4549, 0.839], ["B", 0.3204, 0.1575, 0.9034], ["O", 0.1135, 0.8156, 0.6233], ["B", 0.5288, 0.6919, 0.6373], ["O", 0.2794, 0.6204, 0.9091], ["B", 0.3423, 0.5016, 0.843], ["O", 0.9186, 0.7482, 0.722], ["O", 0.9863, 0.6153, 0.6643], ["O", 0.9267, 0.2283, 0.7412], ["O", 0.2848, 0.368, 0.7865], ["O", 0.7652, 0.5656, 0.798], ["B", 0.1827, 0.3525, 0.6411], ["B", 0.7895, 0.1087, 0.9173], ["B", 0.9416, 0.3122, 0.8109], ["O", 0.0536, 0.3147, 0.7968], ["B", 0.9511, 0.559, 0.9467], ["O", 0.9168, 0.3136, 0.6712], ["N", 0.7616, 0.8205, 0.7015], ["O", 0.9177, 0.4116, 0.7144], ["B", 0.984, 0.3643, 0.7307], ["B", 0.7227, 0.8794, 0.9413], ["B", 0.2121, 0.7712, 0.7605], ["O", 0.1474, 0.9043, 0.9606], ["B", 0.2423, 0.4923, 0.7193], ["B", 0.881, 0.8458, 0.718], ["O", 0.6999, 0.8611, 0.7728], ["B", 0.6093, 0.2314, 0.7139], ["O", 0.7425, 0.759, 0.8117], ["B", 0.1128, 0.1364, 0.8722], ["B", 0.7033, 0.411, 0.9406], ["B", 0.0452, 0.57, 0.645], ["O", 0.5435, 0.4712, 0.8817], ["O", 0.0916, 0.7742, 0.7546], ["B", 0.0413, 0.5414, 0.8366], ["O", 0.3536, 0.2503, 0.9253], ["N", 0.5798, 0.9742, 0.643], ["O", 0.7293, 0.7598, 0.9371], ["B", 0.6822, 0.5947, 0.6386], ["O", 0.6682, 0.896, 0.965], ["B", 0.2325, 0.788, 0.8549], ["B", 0.0674, 0.272, 0.7467], ["B", 0.8413, 0.3303, 0.6918], ["N", 0.2386, 0.4221, 0.6677], ["B", 0.246, 0.8785, 0.8062], ["B", 0.2132, 0.6969, 0.7134], ["N", 0.1246, 0.7518, 0.7046], ["B", 0.4607, 0.8666, 0.6279], ["O", 0.422, 0.3903, 0.9652], ["N", 0.3942, 0.8762, 0.9223], ["O", 0.7007, 0.2747, 0.6915], ["O", 0.7639, 0.6428, 0.9001], ["B", 0.8977, 0.1439, 0.8707], ["O", 0.2721, 0.7339, 0.7401], ["N", 0.2421, 0.5971, 0.7002], ["B", 0.9152, 0.2584, 0.6453], ["O", 0.4366, 0.4609, 0.8378], ["O", 0.2652, 0.3675, 0.6192], ["O", 0.6792, 0.9544, 0.7299], ["O", 0.3621, 0.2996, 0.6789], ["O", 0.7815, 0.1034, 0.8557], ["O", 0.331, 0.4395, 0.7139], ["O", 0.2665, 0.7991, 0.7869], ["N", 0.9509, 0.4276, 0.8247], ["O", 0.9438, 0.6131, 0.9724], ["B", 0.7012, 0.7412, 0.6766], ["O", 0.5108, 0.1489, 0.7798], ["B", 0.2508, 0.5272, 0.8878], ["O", 0.8388, 0.486, 0.9305], ["O", 0.5767, 0.1874, 0.6258], ["O", 0.0477, 0.8531, 0.6671], ["O", 0.7192, 0.6353, 0.6657], ["O", 0.9606, 0.9803, 0.7283], ["B", 0.8238, 0.7022, 0.8052], ["O", 0.0405, 0.2748, 0.6352], ["O", 0.3893, 0.0822, 0.9017], ["O", 0.1212, 0.6506, 0.8515], ["B", 0.5426, 0.4643, 0.8534], ["N", 0.5136, 0.0392, 0.962], ["O", 0.7627, 0.9742, 0.9197], ["O", 0.5442, 0.3661, 0.794], ["N", 0.6659, 0.3011, 0.9613], ["N", 0.13, 0.4199, 0.7385], ["O", 0.8212, 0.1818, 0.809], ["B", 0.1181, 0.4737, 0.9478], ["O", 0.7566, 0.5699, 0.6201], ["B", 0.6426, 0.9215, 0.6619], ["O", 0.694, 0.9379, 0.8199], ["O", 0.1969, 0.4922, 0.9711], ["B", 0.7127, 0.8555, 0.8012], ["B", 0.3147, 0.3867, 0.6873], ["B", 0.0534, 0.9005, 0.7932], ["B", 0.6387, 0.521, 0.9029], ["B", 0.765, 0.0745, 0.8273], ["O", 0.6382, 0.1824, 0.7373], ["O", 0.2406, 0.479, 0.8242], ["B", 0.4283, 0.2287, 0.686], ["N", 0.1254, 0.1879, 0.7536], ["O", 0.3439, 0.1553, 0.6232], ["N", 0.7979, 0.1864, 0.6274], ["N", 0.2145, 0.1385, 0.8847], ["O", 0.9726, 0.4972, 0.6226], ["B", 0.2178, 0.5399, 0.6726], ["O", 0.1336, 0.3977, 0.8874], ["B", 0.4447, 0.1573, 0.6383], ["O", 0.0754, 0.5667, 0.9409], ["N", 0.6158, 0.7795, 0.6596], ["N", 0.6017, 0.44, 0.9289], ["B", 0.4168, 0.9049, 0.9513], ["O", 0.3831, 0.9071, 0.6131], ["B", 0.193, 0.3883, 0.802], ["B", 0.6596, 0.9402, 0.7578], ["B", 0.0343, 0.3163, 0.9072], ["O", 0.3469, 0.5691, 0.8672], ["N", 0.4423, 0.7286, 0.6225], ["O", 0.1769, 0.5877, 0.6499], ["O", 0.4894, 0.2385, 0.7114], ["O", 0.3304, 0.8023, 0.9708], ["B", 0.0295, 0.8966, 0.9498], ["B", 0.6288, 0.1624, 0.9505], ["O", 0.5944, 0.002, 0.7704], ["O", 0.0619, 0.3464, 0.9351], ["B", 0.031, 0.0384, 0.7525], ["O", 0.4404, 0.144, 0.6666], ["B", 0.6519, 0.1206, 0.6343], ["O", 0.2802, 0.878, 0.8333], ["B", 0.3146, 0.7561, 0.9051], ["B", 0.047, 0.7625, 0.7274], ["B", 0.3643, 0.9495, 0.9005], ["O", 0.9618, 0.8081, 0.9268], ["B", 0.0511, 0.8747, 0.638], ["O", 0.9709, 0.9685, 0.9615], ["B", 0.2554, 0.2581, 0.769], ["B", 0.5804, 0.1121, 0.7618], ["N", 0.9094, 0.1957, 0.8987], ["O", 0.9664, 0.7797, 0.8072], ["B", 0.4571, 0.3581, 0.9398], ["N", 0.2911, 0.8276, 0.8818], ["O", 0.193, 0.9622, 0.7983], ["O", 0.5526, 0.5818, 0.6282], ["O", 0.7204, 0.0036, 0.6834]]}, "definitions": "The barrier for holes is the channel's valence edge less the insulator's, and that for electrons is the insulator's conduction edge less the channel's. By our own rule, the glass's valence edge passes over one filled level for every 20 anions, which in oxides usually puts it 0.2 to 0.7 eV under the highest, and with nitrogen can put it further. Its conduction edge passes over up to as many empty levels that are spread over fewer than ten atoms.", "run_times": ["r²SCAN and HSE06 on the channel's crystal (4 atoms): 11 s on 16 vCPUs (Intel Xeon).", "melt, quench and vibrations of the glass with PET-MAD, 6 runs (137 atoms): 1,628 to 3,449 s each on 4 vCPUs (AMD EPYC, Intel Xeon).", "r²SCAN relaxation of the glass in the DFT code, 6 runs (137 atoms): 357 to 791 s each on 16 vCPUs (AMD EPYC, Intel Xeon).", "levels of the glass in the DFT code, once with HSE06 and twice with dielectric-dependent PBE0, 6 runs (137 atoms): 206 to 301 s each on 16 vCPUs (AMD EPYC).", "melt and quench of the insulator on the channel with PET-MAD, 10 runs (318 atoms): 726 to 1,515 s each on 16 vCPUs (AMD EPYC, Intel Xeon).", "r²SCAN relaxation of the stack in the DFT code, 10 runs (408 atoms): 439 to 1,673 s each on 16 vCPUs (AMD EPYC, Intel Xeon)."]}